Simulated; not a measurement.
{"formula": "Li2NpGeSe4", "space_group": "P2/m", "property": "magnetic ground state among collinear orders", "method": {"name": "r²SCAN", "program": "dft", "known_error": "On compounds of Ce, Yb and the actinides in our tests, it told rightly whether a magnet has a net moment or is an antiferromagnet in 29 of 41, and gave moments to 30 of 43 that have no magnetic order."}, "notes": ["The moments are spins alone, and a site's is that within a sphere whose radius is about 0.4 of its atom's shortest bond.", "A label such as Se1 counts that element's sites, in the structure's order.", "The values with spin–orbit coupling rest on a further run, with no atom moved and the spins started along c. All the others leave it out. A small change in an actinide's spin doesn't show that the coupling matters little.", "A partly filled 5f shell has several states in r²SCAN, and a calculation can end in one that is up to 0.1 eV per atom above the lowest, with another gap and another ranking of the magnetic orders.", "The moments on neptunium are the spins alone, without the orbital moment, which opposes the spin and is usually as large or larger. The real moments on neptunium, and their order, may be quite different, or they may vanish.", "r²SCAN puts the filled 5f levels of neptunium too high and the empty ones too low, so the real gap may be much wider than r²SCAN's."], "caution": "Some of these results are doubtful; see the notes after them.", "values": {"magnetic_order": "antiferromagnetic", "kind_of_order_is_decided_in_this_method": true, "net_moment_μB_per_formula_unit": 0.0, "site_moments_μB": {"Np": [3.08, -3.08], "Se1": [0.06, -0.06], "Se2": [0.05, -0.05]}, "with_spin_orbit": {"sizes_of_spin_moments_μB": {"Np": 2.91}}, "without_it_on_the_same_k_points": {"sizes_of_spin_moments_μB": {"Np": 3.07}}, "list_of_orders": [{"order": "the ground state's order (spins opposed in none of the Np–Np pairs at 4.06 Å, all at 6.76 Å and all at 7.06 Å)", "energy_meV_per_magnetic_atom": -4.5}, {"order": "spins opposed in none of the Np–Np pairs at 4.06 Å, none at 6.76 Å and all at 7.06 Å", "energy_meV_per_magnetic_atom": -3.2}, {"order": "spins opposed in none of the Np–Np pairs at 4.06 Å, all at 6.76 Å and none at 7.06 Å", "energy_meV_per_magnetic_atom": -1.6}, {"order": "parallel spins", "energy_meV_per_magnetic_atom": 0}, {"order": "spins opposed in all of the Np–Np pairs at 4.06 Å, none at 6.76 Å and all at 7.06 Å", "energy_meV_per_magnetic_atom": 4.0}]}, "structure": {"cell": {"a": 6.762, "b": 4.062, "c": 7.056, "beta": 109.64}, "sites": [["Li", "1a", 0, 0, 0], ["Li", "1f", 0, 0.5, 0.5], ["Np", "1e", 0.5, 0.5, 0], ["Ge", "1g", 0.5, 0, 0.5], ["Se", "2m", 0.2496, 0, 0.748], ["Se", "2n", 0.2562, 0.5, 0.2481]], "relaxed_in": "r²SCAN", "starting_structure": "a calculated one from the Alexandria database"}, "ground_state": {"method": "r²SCAN", "program": "dft", "energy_above_hull_meV_per_atom": 69}, "notes_on_the_results": {"notes": ["By their coarse meshes of k-points, the list's energies can be several meV off.", "Spins are parallel out to 4.06 Å, and opposed in all of the Np–Np pairs at 6.76 Å and in all at 7.06 Å. The spins form alternating (1 0 −1) layers, 5.6 Å apart.", "This is the lowest state found from eight collinear starts. The list's distances and energies, per Np, are from rougher runs with fewer k-points, on the structure relaxed from parallel spins. With the full k-points, and relaxed only where that promised a gain, this state lies 4.3 meV per Np below parallel spins. Relaxing this order promised next to no gain, so its structure is the one to which the parallel start relaxed. The list leaves out further states, from +5.3 up."]}}